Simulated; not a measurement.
{"formula": "Y5GeBi4", "space_group": "I4/m", "property": "Bader charges", "method": {"name": "r²SCAN+rVV10, with Bader's analysis of the density", "program": "our DFT code", "known_error": "In our tests on over 100 crystals, our DFT code's and VASP's mean charges of an element differed by 0.01 e in the median, and by about 0.3 e at most, in perchlorates, where our DFT code's match a calculation with all the electrons."}, "notes": ["A Bader charge is not an oxidation state: in a salt it's usually smaller, and in an alloy it also counts how the atoms share the space.", "Our own script averages the atoms' charges, and gives any maximum of the density on a bond between two like atoms of a non-metal or metalloid to those atoms.", "Electrons between the atoms, as in an electride, count as an atom's unless the density has a maximum there.", "The values leave out spin–orbit coupling."], "structure": {"cell": {"a": 9.81, "c": 6.216}, "sites": [["Y", "2a", 0, 0, 0], ["Y", "8h", 0.2167, 0.4027, 0], ["Ge", "2b", 0, 0, 0.5], ["Bi", "8h", 0.0936, 0.6966, 0]], "relaxed_in": "r²SCAN+rVV10", "starting_structure": "a calculated one from the Alexandria database"}, "values": {"mean_charges_e": {"Y": 1.69, "Ge": -1.99, "Bi": -1.62}, "mean_basin_volumes_Å3": {"Y": 17.3, "Ge": 38.4, "Bi": 43.6}}, "ground_state": {"method": "r²SCAN+rVV10", "program": "our DFT code", "energy_above_hull_meV_per_atom": 51, "magnetic_order": "none"}, "run_times": {"this_property": ["Our DFT code, r²SCAN+rVV10 single point with Bader charges (10 atoms, 320 k-points): 14 s on 16 vCPUs (AMD EPYC)."]}}